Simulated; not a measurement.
{"formula": "CuNb3O8", "space_group": "P2_1/c", "property": "large polarons", "method": {"name": "r²SCAN, by Fröhlich's model and Feynman's solution of it, from the band masses, the Born charges and the vibrations at Γ", "program": "dft", "known_error": "In our tests on six simple semiconductors and halides, the electrons' coupling lay within 20% of the value that follows from measurements in five (listed by Devreese, arXiv:cond-mat/0004497) and was half of it in CuCl (whose measured phonon we took from memory), and holes, edges of d or f bands and compounds of Pb, Bi or Po weren't tested."}, "notes": ["Masses are in electron masses, at the polar phonons' energy from each band edge, and α is the Fröhlich coupling. The model leaves out short-range forces, which can trap a carrier whatever its α.", "Here k is in the reciprocal vectors of the cell that is given.", "The remaining notes are on the crystal's structure and ground state.", "r²SCAN binds monovalent Cu in oxides too weakly against divalent Cu and the metal, by about 0.1 eV for each Cu atom in our test against measurement. So it makes Cu₂O unstable against CuO and Cu, though the real one is stable.", "r²SCAN puts Cu's and Ag's filled d levels too high, so such a compound's gap is typically 0.8 to 1.5 eV too narrow, and can close."], "caution": "Some of these results are doubtful; see the notes after them.", "structure": {"cell": {"a": 7.523, "b": 5.047, "c": 15.314, "beta": 107.35}, "sites": [["Cu", "4e", 0.2409, 0.244, 0.0801], ["Nb", "4e", 0.0164, 0.7448, 0.1645], ["Nb", "4e", 0.2478, 0.7494, 0.4242], ["Nb", "4e", 0.4911, 0.2378, 0.3324], ["O", "4e", 0.0032, 0.0692, 0.0987], ["O", "4e", 0.0849, 0.581, 0.7844], ["O", "4e", 0.1475, 0.0734, 0.4527], ["O", "4e", 0.2349, 0.6025, 0.1549], ["O", "4e", 0.2782, 0.0781, 0.8452], ["O", "4e", 0.3507, 0.6028, 0.5387], ["O", "4e", 0.416, 0.0724, 0.2182], ["O", "4e", 0.4585, 0.5737, 0.8995]], "relaxed_in": "r²SCAN", "starting_structure": "a calculated one from the Materials Project"}, "values": {"electron_frohlich_coupling": 2.8, "electron_polaron_binding_meV": 192, "electron_polaron_mass_m_e": 10, "hole_frohlich_coupling": 4.11, "hole_polaron_binding_meV": null, "hole_polaron_mass_m_e": null, "mean_longitudinal_polar_phonon_meV": 66}, "ground_state": {"method": "r²SCAN", "program": "dft", "energy_above_hull_meV_per_atom": 18, "magnetic_order": "none"}, "notes_on_the_results": {"notes": ["ε∞ is 8.60 and ε₀ is 41.0, and 1/ε∞ − 1/ε₀, as a mean over directions, is 0.0916. The longitudinal polar modes that screen most lie between 34 and 98 meV.", "Electrons, at a point near k = (0, 0.26, 0): the conductivity mass is 5.4, and α uses ⟨√m⟩² = 4.3. Summed over the polar modes, α is 2.80, and with a mean phonon of 66 meV the length √(ħ/2mω) is 3.7 Å. The polaron is bound by 192 meV, and its mass is 10. With the band's anisotropy, the coupling adds to the polaron's mass, to first order, as α = 3.13 would in a round band. By direction and band, the masses run from about 2.2 to 12 or more, so one mass stands for them only roughly. So heavy a carrier, with so short a length, may really be a small polaron, which this model doesn't describe.", "Holes, at the zone-boundary point k = (0.5, 0.5, −0.5): the conductivity mass is 11, and α uses ⟨√m⟩² = 9.2, over 2 bands. Summed over the polar modes, α is 4.11, and with a mean phonon of 65 meV the length √(ħ/2mω) is 2.5 Å. The polaron is bound by 286 meV, and its mass is 35. With the band's anisotropy, the coupling adds to the polaron's mass, to first order, as α = 4.75 would in a round band. The bands' mixing, which is left out, would make the polaron heavier. By direction and band, the masses run from about 3.0 to 29 or more, so one mass stands for them only roughly. The polaron's binding and mass count as no value, and α is rough, since the length is too short for a model that treats the crystal as a continuum. Many carriers would lie further from the edge than the band was followed, so the conductivity mass and the polaron's mass are rough.", "Each band within 0.12 eV of an edge is calculated out to 0.4 Å⁻¹ from it, and interpolated smoothly between the calculated directions. The conductivity mass is from the carriers' mean squared speed in those bands, by Boltzmann's weights. Their kT is set to two fifths of the phonons' energy, so that a parabolic band's current would be carried at that energy.", "For the coupling and the range of masses, a band is taken as a parabola in each direction, which understates α and the polaron's mass where it flattens further out. Where it doesn't reach the phonons' energy, the parabola is fitted where it comes nearest to that, and is rough. In the coupling, a split-off band counts by its Boltzmann factor at 300 K, or is left out if it's over 0.04 eV away and flat in some direction. A polaron's mass is the conductivity mass times the factor that Feynman's whole solution gives for the ellipsoid that best fits its band.", "With so narrow a calculated gap, ε∞ and a light band's mass can be far off, and the polarons' values with them."]}, "run_times": {"this_property": ["r²SCAN DFPT Γ-point phonons, permittivity and Born charges with their ground state (48 atoms, 48 k-points, further k-points of its own for the field's response): 11 min on 16 vCPUs (AMD EPYC).", "r²SCAN single point with band energies, 3 runs (48 atoms, 48 k-points): from 28 s (bands at 1 k-point) to 1.7 min (bands at 197 k-points) on 16 vCPUs (AMD EPYC), summing to 3.2 min.", "Together these used 3.8 vCPU-hours."]}}